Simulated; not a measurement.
{"formula": "Y6NiZn5", "space_group": "Cmmm", "property": "plasma frequency and Fermi velocity", "method": {"name": "r²SCAN", "program": "The DFT code and BoltzTraP2 26.3.1", "known_error": "In our tests on 28 metals, its plasma frequencies missed the measured ones by 13% in the median and were mostly too high, most of all in the magnets Fe and FeSn, at 1.7 and 2.6 times the measured."}, "notes": ["BoltzTraP2 interpolated the bands from 2358 irreducible k-points. The sums over the Fermi surface are at 300 K, without spin–orbit coupling. The plasma frequency is Drude's, unscreened. All electrons are taken to have one mean free path λ, which isn't calculated. Correlations that make electrons heavier are left out."], "structure": {"cell": {"a": 4.996, "b": 14.963, "c": 7.063}, "sites": [["Y", "4k", 0, 0, 0.2416], ["Y", "8n", 0, 0.3376, 0.2456], ["Ni", "2b", 0.5, 0, 0], ["Zn", "2c", 0.5, 0, 0.5], ["Zn", "4i", 0, 0.1722, 0], ["Zn", "4j", 0, 0.169, 0.5]], "relaxed_in": "r²SCAN", "starting_structure": "a calculated one from the Alexandria database"}, "values": {"plasma_frequency_eV": 3.29, "rms_fermi_velocity_1e5_m_per_s": 3.54, "resistivity_times_mean_free_path_1e-16_ohm_m2": 17.2, "lowest_plasma_frequency_eV": 3.01, "highest_plasma_frequency_eV": 3.73, "resistivity_times_mean_free_path_along_best_axis_1e-16_ohm_m2": 14.0, "resistivity_times_mean_free_path_along_worst_axis_1e-16_ohm_m2": 19.9}, "ground_state": {"method": "r²SCAN", "program": "dft", "energy_above_hull_meV_per_atom": 12, "magnetic_order": "none"}, "notes_on_the_results": {"notes": ["The plasma frequency is 3.73 eV along a, 3.08 along c and 3.01 along b, with a root mean square of 3.29. On their own k-mesh, these sums have 0.73 states per eV and atom at the Fermi level.", "The resistivity times λ is 14.0 × 10⁻¹⁶ Ω m² along a, 19.0 along c and 19.9 along b, with a harmonic mean of 17.2."]}, "run_times": {"this_property": ["r²SCAN single point with band energies, 10 runs (12 atoms, 162 k-points): from 10 s (bands at 70 k-points) to 41 s (bands at 1,179 k-points) on 16 vCPUs (AMD EPYC), summing to 4.0 min.", "BoltzTraP2, band interpolation and Boltzmann transport, 5 runs (12 atoms, 8 bands): from 3 s (70 irreducible k-points) to 41 s (2,358 irreducible k-points) on 4 vCPUs (AMD EPYC), summing to 61 s.", "Together these used 68 vCPU-minutes."]}}